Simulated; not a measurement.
{"material": "amorphous Ge₅₀Sn₁₀Te₂₃S₁₇", "nominal_atomic_percent": {"Ge": 50.0, "S": 17.0, "Sn": 10.0, "Te": 23.0}, "how_its_cells_were_made": "A learned potential (a NEP) cooled 6 melts of about 100 atoms (starting temperature 1200 K) at 0.7 K/ps, under 0.3 GPa, and another, PET-MAD, annealed them. VASP, in r²SCAN+rVV10 without spin, then relaxed each glass's atoms and volume at 0 K. The melts were cooled under a load, which was chosen to bring six trial glasses near their measured densities. So fast a quench leaves more disorder than a real glass has, and the composition may really crystallise or unmix.", "cell": "Number 6 of 6. One cell's values scatter about the glass's.", "atoms_in_the_cell": {"Ge": 50, "S": 17, "Sn": 10, "Te": 23}, "structure": {"method": "A learned potential's quench, last relaxed in r²SCAN+rVV10 by our DFT code.", "cubic_cell_side_angstrom": 13.931, "positions_angstrom": {"Ge": [[7.69, 5.06, 6.68], [6.27, 13.33, 2.7], [1.77, 12.1, 12.92], [5.11, 11.43, 3.86], [11.34, 8.4, 6.01], [6.43, 3.93, 11.33], [9.97, 2.36, 6.89], [1.1, 7.96, 1.42], [7.89, 13.03, 12.76], [0.17, 7.23, 8.44], [10.45, 2.92, 4.5], [0.83, 9.05, 6.96], [8.73, 6.43, 2.61], [6.19, 6.97, 2.95], [4.13, 11.26, 12.76], [2.05, 9.76, 10.49], [3.27, 5.72, 5.93], [9.4, 11.71, 11.29], [8.15, 12.61, 1.24], [4.55, 3.02, 12.64], [10.08, 13.86, 2.05], [8.67, 8.57, 13.42], [8.78, 9.32, 11.0], [7.33, 8.45, 9.04], [1.84, 13.79, 11.11], [13.32, 4.4, 1.55], [6.3, 9.47, 2.68], [8.26, 10.19, 1.35], [4.88, 0.2, 0.88], [7.65, 2.37, 9.79], [8.64, 11.93, 4.91], [4.46, 3.17, 7.76], [11.61, 7.36, 8.5], [8.86, 4.25, 1.35], [7.89, 5.0, 13.03], [4.88, 4.94, 1.91], [11.1, 8.4, 10.71], [13.55, 11.08, 0.15], [7.19, 1.32, 3.99], [4.08, 0.84, 11.38], [9.06, 2.12, 2.64], [11.39, 3.87, 12.24], [11.78, 11.92, 12.21], [2.74, 13.6, 6.83], [12.2, 7.63, 12.85], [10.6, 7.44, 0.93], [3.43, 6.1, 8.66], [2.52, 13.53, 0.9], [9.31, 4.81, 9.57], [5.5, 13.23, 12.67]], "S": [[6.87, 7.04, 13.66], [11.08, 3.91, 0.66], [9.37, 13.0, 9.4], [1.43, 13.05, 5.08], [9.72, 5.74, 11.81], [2.09, 10.54, 8.17], [8.77, 6.72, 8.22], [13.01, 10.14, 6.16], [11.73, 0.2, 0.62], [12.4, 13.89, 11.16], [0.18, 8.9, 13.23], [5.85, 3.02, 4.49], [1.81, 7.35, 10.1], [2.79, 1.98, 6.47], [5.41, 2.37, 0.74], [2.95, 3.97, 9.42], [11.41, 5.03, 8.56]], "Sn": [[11.42, 12.0, 7.85], [3.58, 1.97, 3.94], [2.54, 11.97, 3.11], [0.15, 1.83, 11.9], [4.54, 9.41, 7.32], [0.79, 12.91, 8.7], [10.55, 1.35, 9.98], [4.47, 7.56, 12.46], [13.45, 0.27, 2.54], [13.7, 3.55, 8.89]], "Te": [[3.22, 5.13, 13.57], [9.78, 5.5, 4.9], [0.43, 10.16, 2.88], [11.11, 12.79, 4.25], [12.93, 6.79, 2.72], [2.66, 8.33, 5.17], [5.37, 0.86, 9.13], [13.0, 2.95, 3.88], [4.84, 10.15, 10.49], [9.27, 10.11, 6.91], [13.51, 5.47, 12.16], [10.71, 9.76, 2.22], [0.42, 5.36, 6.62], [6.05, 6.96, 5.64], [12.43, 1.3, 7.32], [5.15, 12.22, 6.4], [5.77, 6.25, 10.14], [8.57, 1.59, 12.36], [1.26, 1.91, 0.76], [2.61, 4.71, 3.38], [8.1, 0.38, 6.34], [12.66, 10.44, 10.08], [4.24, 9.69, 0.98]]}}, "density": {"method": "The volume that VASP's r²SCAN+rVV10 gave after the learned potential's quench.", "known_error": "It was about 4% under the measured density in 32 chalcogenide glasses and films.", "g_per_cm3": 5.1}, "thermal_conductivity": {"method": "Calculated by the harmonic theory of Allen and Feldman, in r²SCAN+rVV10 without spin, by our plane-wave PAW DFT code. That relaxed the cell's atoms again at its volume, to 0.003 eV/Å, and found its force constants by perturbation theory, at 300 eV and Γ. They were interpolated to 4×4×4 wavevectors. The long-ranged forces of the Born charges are left out in this cell, where the filled and empty levels at that k-point, which may be a defect's, lie within 0.5 eV, and the levels there are smeared by 0.05 eV. A mode's diffusivity sums its couplings to the others by the heat flux, and we gave that sum's delta function a Gaussian's standard deviation of 0.41 meV, which is four spacings of the lower half of the modes. The modes have Bose–Einstein statistics, and the structure is frozen at every temperature. Anharmonicity, the long free paths of sound waves, any electrons' heat and a film's interfaces are left out.", "known_error": "It usually reads low, and it failed its check on changes. For about 35 chalcogenide glasses and films at room temperature, it gave a median of about 0.75 of the measured value, and 0.6 to 1.15 for eight in ten. Most bulk selenides read about 0.7, as did Ge₂Sb₂Te₅, the best-measured film, while one laboratory's films and two Te-rich glasses mostly read high. It followed the changes among bulk Ge–Ga–Se glasses, but among like tellurides it did worse than assuming none. Other temperatures are unchecked, and many such glasses soften or crystallise below 600 K.", "at_300_k_w_per_m_k": 0.184, "along_x_y_and_z_at_300_k_w_per_m_k": [0.18, 0.208, 0.166], "by_temperature_w_per_m_k": {"100 K": 0.165, "150 K": 0.176, "200 K": 0.181, "250 K": 0.183, "300 K": 0.184, "400 K": 0.186, "500 K": 0.186, "600 K": 0.187}}, "run_times": ["r²SCAN+rVV10 relaxation, perturbation theory and Allen–Feldman sums in our DFT code (100 atoms): 864 s on 16 vCPUs (AMD EPYC)."]}